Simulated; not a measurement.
{"formula": "ScZrNiZn", "space_group": "F-43m", "property": "magnetic moments under pressure", "method": {"name": "r²SCAN, from cells of slightly less and more volume with the shape and atoms relaxed, at 0 K", "program": "dft", "known_error": "In our tests of r²SCAN on three strongly magnetic metals, the net moment's fall with pressure was within 12% of the measured one in two of them, but three times too small in YFe₂, and in 29 crystals whose d ln m/d ln V was 1 or more, another meta-GGA found no magnetic order in half, and typically differed by a factor of two in the rest."}, "caution": "The crystal's structure or ground state is in some doubt; see the notes after the results.", "values": {"log_moment_slope_with_log_volume": 5.59, "hydrostatic_bulk_modulus_GPa": 112}, "structure": {"cell": {"a": 6.505}, "sites": [["Sc", "4a", 0, 0, 0], ["Zr", "4b", 0.5, 0.5, 0.5], ["Ni", "4c", 0.25, 0.25, 0.25], ["Zn", "4d", 0.75, 0.75, 0.75]], "relaxed_in": "r²SCAN", "starting_structure": "a calculated one from the Alexandria database"}, "ground_state": {"method": "r²SCAN", "program": "dft", "energy_above_hull_meV_per_atom": 108, "magnetic_order": "antiferromagnetic"}, "notes_on_the_results": {"notes": ["With 2% less and more volume (steps of 0.02 in ln V), and the shape and atoms relaxed, in the same magnetic order, the pressure changes by +2.33 and −2.15 GPa, which is a bulk modulus of 112 GPa.", "The integral of the spin density's size, which is 0.16 μB per atom, changes by −11.53% when squeezed and by +10.83% when stretched, so d ln m/d ln V is 5.59.", "The remaining notes are on the crystal's structure and ground state.", "Only some starts reach its moments, and DFT often gives such a metal moments that the real one lacks, so this one's may not be real."]}, "run_times": {"this_property": ["r²SCAN relaxation in a fixed cell, 5 runs (8 atoms, 640 k-points, spin-polarised, 1 step): 11 to 30 s each on 16 vCPUs, summing to 1.8 min."]}}